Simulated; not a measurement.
{"formula": "ScMn2C2", "space_group": "Fddd", "property": "core-level shift in X-ray photoemission", "of": {"line": "Mn 2p", "reference": "ferromagnetic MnP, in space group 62"}, "method": {"name": "r²SCAN without spin–orbit coupling, with a core electron lifted to the Fermi level on one atom in a supercell of 40 atoms, and the valence electrons relaxed (ΔSCF). Our own script subtracts the reference crystal's result", "program": "VASP 6.6.1", "known_error": "Our only tests on magnets were ten lines of Fe, Co, Ni, NiO, Co₃Sn₂S₂, CuBi₂O₄ and VN (to which r²SCAN gives moments), of which divalent Cu's lay 1.5 eV below the measured one, and the others from 0.7 below to 0.4 above, while in ionic oxides without moments most lines were about 1 eV too high."}, "notes": ["A positive shift is a higher binding energy than the reference's. The initial-state part is from the level's depth in the ground state, and the screening part is positive where the hole is screened less well than in the reference. Satellites, vibrations and surfaces are left out.", "The level's depth is from the crystal's own cell, and the screening part from two runs of the supercell with the same settings, with the hole and without. There the hole's atom is a species of its own, and the others may have softer PAW files.", "The reference was calculated at its measured structure.", "The remaining notes are on the crystal's structure and ground state.", "r²SCAN can give a metal moments that are too large, or that the real one lacks, and can choose the wrong order."], "values": {"binding_energy_from_the_fermi_level_eV": 638.87, "binding_energy_shift_eV": 0.17, "initial_state_part_eV": 0.1, "screening_part_eV": 0.08, "counted_from": "the Fermi level", "reference_counted_from": "the Fermi level"}, "structure": {"origin_choice": 2, "cell": {"a": 6.29, "b": 8.095, "c": 8.457}, "sites": [["Sc", "8a", 0.125, 0.125, 0.125], ["Mn", "16g", 0.125, 0.125, 0.4883], ["C", "16f", 0.125, 0.4157, 0.125]], "relaxed_in": "r²SCAN", "starting_structure": "a calculated one, made by putting other elements into a structure from the Materials Project or the Crystallography Open Database and relaxing it with the learned potential PET-OMat"}, "ground_state": {"method": "r²SCAN", "program": "our DFT code", "energy_above_hull_meV_per_atom": 84, "magnetic_order": "ferromagnetic"}, "notes_on_the_results": {"notes": ["The spins were started in the crystal's ferromagnetic order. The calculated moment on Mn, if it is real, would split the line into a multiplet. That is left out, since the level is averaged over both spins, so a spectrum's tallest peak may lie elsewhere.", "In the reference, the hole changes its atom's moment from 1.9 to 0.3 μB, which is part of the screening there."]}, "run_times": {"this_property": ["VASP, r²SCAN ground state with its core levels, 2 runs (spin-polarised): 4.5 min (8 atoms, 896 k-points) and 6.3 min (10 atoms, 768 k-points) on 16 vCPUs.", "VASP, r²SCAN ΔSCF core-level binding energy from a ground state and a core-hole run, 2 runs (spin-polarised): 39 min (32 atoms, 4×4×4 k-mesh) and 49 min (40 atoms, 72 k-points) on 16 vCPUs.", "Together these used 26 vCPU-hours.", "Its runs, timed or not, include those on its reference."]}}